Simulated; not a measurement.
{"formula": "La4MgIr", "space_group": "F-43m", "property": "a calculation that gave no result", "of": {"calculation": "the Boltzmann equation for a metal", "settings": {"spin-orbit": false, "functional": "r2SCAN"}}, "method": {"name": "An attempt at harmonic phonons and their coupling to the electrons by linear response in r²SCAN, without spin–orbit coupling, and then at the Boltzmann equation", "program": "dft"}, "structure": {"cell": {"a": 14.417}, "sites": [["La", "16e", 0.0949, 0.0949, 0.0949], ["La", "24f", 0.3098, 0, 0], ["La", "24g", 0.5615, 0.25, 0.25], ["Mg", "16e", 0.3278, 0.3278, 0.3278], ["Ir", "16e", 0.891, 0.891, 0.891]], "relaxed_in": "r²SCAN", "starting_structure": "a calculated one from the Materials Project"}, "ground_state": {"method": "r²SCAN", "program": "dft", "energy_above_hull_meV_per_atom": 0, "magnetic_order": "none"}, "notes_on_the_results": {"notes": ["No value is given. The calculation needed more memory than a run is given here."]}, "run_times": {"this_calculation": ["r²SCAN single point (24 atoms, 16 k-points): 16 s on 4 vCPUs (Intel Xeon).", "r²SCAN single point (24 atoms, 5×5×5 k-mesh): 26 s on 16 vCPUs (Intel Xeon).", "r²SCAN relaxation (24 atoms, 4×4×4 k-mesh, 3 steps): 32 s on 16 vCPUs (Intel Xeon).", "r²SCAN DFPT electron–phonon coupling with its ground state, Boltzmann resistivity and Eliashberg equations, out of memory (24 atoms, 32 k-points, 4-point q-mesh): 7.2 h on 60 vCPUs (Intel Xeon).", "Together these used 435 vCPU-hours."]}}